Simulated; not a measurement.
{"formula": "Eu3As2S8", "space_group": "R-3c", "property": "surface energy and band edges", "of": {"face": "(0 1 -1 2)", "termination": "2 S, with Eu at 0.12 Å beneath it as cut"}, "method": {"name": "r²SCAN+rVV10 on a slab, with HSE06 for the band edges that are marked so", "program": "our DFT code", "known_error": "Magnets with a gap are untested, and on ten faces of other crystals ionisation energies were on average 0.8 eV too low in r²SCAN and 0.4 eV off in HSE06, and up to 1.7 and 1.1 too low."}, "notes": ["The slab was started in the crystal's magnetic order, and no other was tried at the face.", "The band edges are the crystal's own, and leave out the face's states in the gap.", "The moments are sizes, for each element's outermost atoms, however deep those lie. Each is within a sphere whose radius is about 0.4 of its atom's shortest bond, so a change in that bond at the face changes the value by that alone.", "The cut breaks 8.4 Eu–S (3.01 to 3.08 Å) bonds per nm², for the two new faces together.", "The slab's atoms weren't shaken in DFT, so any distortion that orders the orbitals at the face may have been missed. In our tests with a U on six faces whose ions have a choice of orbitals, shaking lowered two surface energies, by 12 and 23%.", "The slab is bare and stoichiometric. A learned potential (PET-OMat) chose its cut and starting positions, from which r²SCAN+rVV10 relaxed it, with its middle held. A reconstruction may have been missed.", "The remaining notes are on the crystal's structure and ground state.", "r²SCAN can make the volume of a compound of divalent Eu 5% too small.", "r²SCAN puts europium's filled 4f states too high, so the real gap may be much wider than r²SCAN's.", "r²SCAN+rVV10 can choose the wrong magnetic order, or give one to a crystal that really has none."], "caution": "The crystal's structure or ground state is in some doubt; see the notes after the results.", "values": {"surface_energy_J_per_m2": 0.37, "ionisation_energy_eV": 3.93, "electron_affinity_eV": 3.64, "ionisation_energy_hse06_eV": 5.07, "electron_affinity_hse06_eV": 3.45, "gap_at_face_eV": 0.16, "filled_surface_states_above_valence_top_eV": 0.13, "tensile_surface_stress_averaged_over_directions_N_per_m": -0.3, "outer_atoms_move_out_from_slab_middle_A": {"S": {"least": -0.13, "greatest": 0.13}}, "moment_within_spheres_of_topmost_atoms_μB": {"Eu": 6.76}, "their_moment_within_spheres_in_the_crystal_μB": {"Eu": 6.77}}, "structure": {"cell": {"a": 9.078, "c": 27.301}, "sites": [["Eu", "18e", 0.3216, 0, 0.25], ["As", "12c", 0, 0, 0.1599], ["S", "12c", 0, 0, 0.0788], ["S", "36f", 0.0369, 0.2435, 0.6858]], "relaxed_in": "r²SCAN+rVV10", "starting_structure": "a measured one from the Crystallography Open Database", "slab": {"atoms": 78, "thickness_A": 20.4, "surface_cell": {"a": 9.08, "b": 10.5, "gamma": 90.0}}}, "ground_state": {"method": "r²SCAN+rVV10", "program": "our DFT code", "energy_above_hull_meV_per_atom": 39, "magnetic_order": "antiferromagnetic", "kind_of_order_is_decided_in_this_method": false}, "notes_on_the_results": {"notes": ["The band edges in HSE06 rest on its gap for the crystal, of 1.62 eV. With divalent europium this gap depends on the code: VASP's is usually about 0.3 eV narrower than our DFT code's.", "The remaining notes are on the crystal's structure and ground state.", "Its volume ends 5% smaller than in the measured structure from which it began, which is beyond the usual error.", "The magnetic order is undecided, since the lowest states are too close to rank with confidence.", "The gap depends on the order: in r²SCAN+rVV10 and on the same k-points, another state, with a net moment of 7.0 μB per formula unit, has a gap that is 0.07 eV narrower."]}, "run_times": {"this_property": ["The learned potential PET-OMat, first guess at the structure, which DFT may not use (26 atoms): 9 s on 4 vCPUs (AMD EPYC).", "The learned potential PET-OMat, screening and relaxations of candidate slabs, 4 runs: from 52 s (at most 96 atoms, 1 face) to 4.2 min (at most 200 atoms, 4 faces) on 16 vCPUs, summing to 11 min.", "Our DFT code, r²SCAN+rVV10 relaxation in a fixed cell, 13 runs (spin-polarised, cell with vacuum): from 1.9 min (52 atoms, 9 k-points, 7 steps) to 16 min (78 atoms, 16 k-points, 9 steps) on 16 vCPUs (AMD EPYC), summing to 69 min.", "Our DFT code, r²SCAN+rVV10 single point, 16 runs (spin-polarised): from 35 s (52 atoms, 4 k-points, cell with vacuum) to 12 min (78 atoms, 36 k-points, cell with vacuum) on 16 vCPUs, summing to 59 min.", "Our DFT code, r²SCAN+rVV10 single point, 2 runs (78 atoms, 36 k-points, spin-polarised, cell with vacuum): 6.5 to 12 min each on 32 vCPUs.", "Our DFT code, r²SCAN+rVV10 single point with band energies, 3 runs (spin-polarised): from 14 s (26 atoms, 16 k-points, bands at 1 k-point) to 3.2 min (78 atoms, 12 k-points, bands at 12 k-points, cell with vacuum) on 16 vCPUs (AMD EPYC), summing to 3.7 min.", "Our DFT code, HSE06 single point with band energies (26 atoms, 16 k-points, bands at 1 k-point, spin-polarised): 49 s on 32 vCPUs (AMD EPYC).", "Our DFT code, HSE06 single point, 2 runs (52 atoms, spin-polarised, cell with vacuum): 4.1 min (4 k-points) and 11 min (9 k-points) on 16 vCPUs (AMD EPYC).", "Our DFT code, HSE06 single point (52 atoms, 6 k-points, spin-polarised, cell with vacuum): 9.6 min on 32 vCPUs (Intel Xeon).", "Together these used 57 vCPU-hours.", "These runs were for 5 cuts of its faces together."]}}